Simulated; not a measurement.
{"formula": "ZnNiScO4", "space_group": "C2/c", "property": "electric field gradients and quadrupole couplings", "method": {"name": "r²SCAN+U (U = 2.4 eV on Ni)", "program": "our DFT code", "known_error": "In our tests on 74 crystals, none a known magnet or with a U, 83 quadrupole couplings lay typically 10% from the measured ones, but small ones can be far off, and in four salts with nearly degenerate d orbitals Fe's Mössbauer splittings were mostly 1.6 to 3 times too large."}, "notes": ["The gradients are for atoms at rest. Vzz is the tensor's principal value of largest size. A coupling is the size of eQVzz/h, for the isotope's tabulated quadrupole moment Q (Stone, IAEA, INDC(NDS)-0833, 2021). A site's number counts its element's sites in the structure's order.", "The gradient at Ni is less sure than the known error says. In our repeats of gradients over 0.3 × 10²¹ V/m² that passed our other checks, our DFT code's and VASP's sizes differed by over a quarter at 17 of 48 sites of Ni and 12 of 44 of Ir, against 4% of all others.", "The gradients are those of the magnetic state, whose order, uneven filling of the orbitals or slight distortion can give a site a gradient or an asymmetry that the structure's symmetry forbids. Where it makes a site's atoms differ, the largest is given. An NQR line leaves out the hyperfine field of that order, which would split it.", "The remaining notes are on the crystal's structure and ground state.", "In our tests on oxides, the gap in r²SCAN with a U missed measured ones by 0.5 eV on average, and was about as often too wide as too narrow.", "r²SCAN+U can choose the wrong magnetic order, or give one to a crystal that really has none.", "With a U, an order of the d orbitals can distort a crystal far more than it really does."], "caution": "Some of these results are doubtful; see the notes after them.", "structure": {"cell": {"a": 8.385, "b": 8.226, "c": 6.03, "beta": 133.01}, "sites": [["Zn", "4e", 0, 0.3657, 0.25], ["Ni", "4a", 0, 0, 0], ["Sc", "4c", 0.25, 0.25, 0], ["O", "8f", 0.0088, 0.2316, 0.5258], ["O", "8f", 0.2268, 0.0018, 0.4919]], "relaxed_in": "r²SCAN+U (U = 2.4 eV on Ni)", "starting_structure": "a calculated one from the Alexandria database"}, "values": {"sites": {"Zn": {"Vzz_1e21_V_per_m2": 0.94, "asymmetry": 0.59, "isotope": "67Zn", "quadrupole_coupling_size_MHz": 2.76, "highest_NQR_line_MHz": 0.782}, "Ni": {"Vzz_1e21_V_per_m2": -3.57, "asymmetry": 0.18, "isotope": "61Ni", "quadrupole_coupling_size_MHz": 14.0, "highest_NQR_line_MHz": 7.04}, "Sc": {"Vzz_1e21_V_per_m2": -2.94, "asymmetry": 0.15, "Vzz_axis": "at 44° to its shortest bond (to O)", "isotope": "45Sc", "quadrupole_coupling_size_MHz": 15.7, "highest_NQR_line_MHz": 3.35}, "O1": {"Vzz_1e21_V_per_m2": 8.65, "asymmetry": 0.56, "isotope": "17O", "quadrupole_coupling_size_MHz": 5.35, "highest_NQR_line_MHz": 1.52}, "O2": {"Vzz_1e21_V_per_m2": 8.19, "asymmetry": 0.99, "isotope": "17O", "quadrupole_coupling_size_MHz": 5.07, "highest_NQR_line_MHz": 1.34}}}, "ground_state": {"method": "r²SCAN+U", "program": "our DFT code", "energy_above_hull_meV_per_atom": 55, "magnetic_order": "antiferromagnetic", "kind_of_order_is_decided_in_this_method": false}, "notes_on_the_results": {"notes": ["Where the asymmetry is near 1, Vzz's sign and axis say little.", "The remaining notes are on the crystal's structure and ground state.", "The crystal's relaxation began in space group Imma with 14 atoms in the primitive cell, and didn't keep that symmetry.", "The magnetic order is undecided, since the lowest states are too close to rank with confidence.", "The gap depends on the order: in r²SCAN+U and on the same k-points, another state, with a net moment of 1.0 μB per formula unit, has a gap that is 0.20 eV narrower.", "The electrons with a U may settle in several states, and this is the lowest that a search found in this cell."]}, "run_times": {"this_property": ["Our DFT code, r²SCAN+U single point with electric field gradients (28 atoms, 288 k-points, spin-polarised): 4.8 min on 16 vCPUs (AMD EPYC)."]}}